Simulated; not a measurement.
{"material": "amorphous Zn₇₀Zr₂₂In₈ oxide", "family": "amorphous oxide semiconductors", "design": {"base": "Zn", "second": "Zr", "second_percent": 22, "third": "In", "third_percent": 8, "fourth": null, "fourth_percent": 0}, "nominal_atomic_percent": {"In": 3.54, "O": 55.75, "Zn": 30.97, "Zr": 9.73}, "method": "One cell of this glass, which learned potentials quenched from the melt and DFT then relaxed. One cell's values scatter about the glass's. Springs kept the hot anions from pairing. So fast a quench leaves more disorder than a real glass has, and the composition may really crystallise or unmix. VASP then calculated the cells in r²SCAN+rVV10 at one k-point, without spin. A cell counts as relaxed if no force is over 0.15 eV/Å. A learned potential proposes how the ions follow a strain or a field, and directions in which it slides are pinned. That can leave one cell's modulus a fifth too high. The moduli are Voigt's averages, an upper bound. Neighbours are counted within 1.32 times the cation's usual distance to its three nearest anions, and their means are over the cations. The mean bond length averages each kind of bond's median. The formation energy is from the elements' crystals and molecules, whose runs had their own cutoff and k-meshes, with no correction. The electrons' responses are plain r²SCAN's. ε∞ is from our DFT code, by perturbation theory on a 3×3×3 mesh, with the cells as VASP had relaxed them. The ions' part of κ is VASP's, with Born charges from a finite field at one k-point. The spectrum is VASP's, of independent electrons on a 3×3×3 mesh, with the empty bands raised by HSE06's shift. Tauc's line is fitted where α is 30,000 to 200,000 per cm, and no gap is given where it ends well below the cells' lowest transitions. The index is at 633 nm, from our DFT code's ε∞, with that spectrum's dispersion.", "check_against_measurements": {"summary": "Against measurements on dense films and bulk glasses of oxides and oxynitrides, this method's mean error, and its root-mean-square error in a change, were: density 1% low and 5% (45 cases); Young's modulus 18% low and 21% (29 cases); index 1% high and 3% (34 cases); dielectric constant κ 3% low and 37% (76 cases); Tauc gap 13% low and 23% (31 cases, and 1 with no value). Over amorphous materials of all sorts, they were 1% high and 2% for 50 bond lengths, and 1% high and 13% for 53 coordination numbers. No formation energy or thermal conductivity was compared. Those cases had ε∞ from VASP's finite field at one k-point, so the index and κ with our DFT code's ε∞ haven't been compared with measurements.", "properties": {"density": {"bar": "met", "least_change_taken_as_resolved": "12%"}, "Young's modulus": {"bar": "missed, with an error in a change of 21% (23% among films), against a bar of 11% and 64% for predicting no change", "least_change_taken_as_resolved": "26%"}, "refractive index": {"bar": "missed, with an error in a change of 4.1% among films, against a bar of 3.5% and 19% for predicting no change", "least_change_taken_as_resolved": "7%"}, "dielectric constant κ": {"bar": "missed, with an error in a change of 37% (45% among films), against a bar of 15% and 90% for predicting no change", "least_change_taken_as_resolved": "57%"}, "mean bond length": {"bar": "missed, with an error in a change of 2.7% among films, against a bar of 2% and 22% for predicting no change", "least_change_taken_as_resolved": "4%"}, "mean coordination number": {"bar": "missed, with an error in a change of 13% (15% among films), against a bar of 10% and 69% for predicting no change", "least_change_taken_as_resolved": "17%"}}}, "atoms_in_the_cell": {"In": 4, "O": 58, "Zn": 32, "Zr": 10}, "density_g_per_cm3": 5.62, "youngs_modulus_gpa": 105.082, "mean_coordination": 4.783, "mean_bond_length_angstrom": 2.05, "formation_energy_ev_per_atom": -2.149, "static_dielectric_constant": 14.846, "refractive_index": 2.098, "bulk_modulus_gpa": 105.443, "shear_modulus_gpa": 39.389, "electronic_dielectric_constant": 4.229, "hse06_gap_between_levels_at_gamma_ev": 3.231, "failures": [], "structure_from_the_learned_potential": {"cubic_cell_side_angstrom": 10.91, "positions_angstrom": {"In": [[5.965, 6.358, 4.145], [8.972, 9.127, 7.578], [4.614, 9.221, 3.042], [10.82, 2.783, 6.431]], "O": [[6.212, 4.465, 10.288], [4.73, 4.686, 4.718], [1.852, 0.8, 8.611], [8.907, 8.79, 2.408], [9.842, 1.969, 8.151], [9.547, 5.362, 4.597], [10.31, 5.86, 1.498], [3.575, 2.255, 9.863], [1.081, 1.026, 5.715], [4.721, 10.307, 1.145], [0.292, 9.018, 1.001], [9.208, 3.501, 2.737], [5.2, 7.318, 10.147], [7.696, 6.466, 0.393], [2.165, 5.995, 5.916], [6.403, 1.569, 10.607], [2.231, 5.232, 3.424], [9.013, 3.433, 10.839], [0.87, 4.226, 9.502], [10.706, 6.703, 9.483], [5.187, 5.275, 7.537], [5.621, 7.475, 2.161], [3.026, 2.392, 3.775], [10.417, 7.174, 6.785], [0.49, 7.178, 3.811], [0.704, 3.57, 4.646], [3.9, 2.687, 6.326], [9.807, 4.636, 7.408], [2.317, 9.151, 10.139], [0.828, 3.425, 1.772], [5.447, 1.804, 2.488], [4.325, 7.681, 4.541], [8.515, 0.822, 1.669], [2.42, 6.23, 0.634], [0.033, 0.706, 2.885], [1.646, 3.817, 7.1], [7.251, 9.673, 0.434], [4.765, 10.437, 9.276], [1.991, 9.074, 5.892], [6.691, 5.05, 2.516], [4.592, 8.075, 7.495], [7.921, 7.217, 8.007], [2.565, 8.882, 2.653], [2.319, 0.742, 1.084], [6.489, 2.434, 4.904], [2.361, 6.611, 8.558], [7.517, 7.42, 5.044], [6.772, 2.441, 7.957], [9.569, 9.581, 5.403], [9.268, 8.965, 9.868], [6.594, 10.175, 3.378], [7.571, 10.652, 7.612], [10.443, 0.72, 10.888], [4.292, 10.652, 4.871], [10.896, 9.807, 8.081], [9.207, 1.886, 5.384], [7.294, 4.68, 5.769], [4.404, 4.2, 1.395]], "Zn": [[7.421, 3.063, 9.727], [3.678, 6.372, 7.031], [10.825, 0.601, 9.033], [0.286, 8.308, 5.417], [1.184, 2.15, 3.368], [1.342, 10.331, 2.143], [2.465, 7.179, 4.07], [3.621, 1.481, 2.167], [3.524, 8.006, 9.153], [2.244, 8.06, 0.931], [8.247, 1.421, 6.995], [5.916, 0.731, 4.491], [8.804, 7.01, 9.813], [5.466, 3.6, 3.198], [4.951, 3.057, 10.784], [1.472, 10.495, 7.017], [8.233, 3.364, 4.436], [6.266, 0.572, 8.772], [0.718, 5.632, 10.857], [10.475, 7.682, 2.233], [6.028, 6.917, 8.256], [2.554, 4.564, 1.636], [0.456, 8.561, 9.568], [8.473, 4.925, 1.452], [2.225, 2.952, 8.738], [3.936, 9.045, 5.995], [3.058, 1.139, 5.384], [8.071, 9.097, 4.212], [10.293, 0.341, 4.73], [5.518, 9.17, 10.578], [9.973, 3.66, 9.151], [7.376, 8.007, 1.577]], "Zr": [[2.719, 4.119, 5.193], [0.802, 5.761, 7.751], [5.622, 5.824, 0.69], [8.691, 6.074, 6.229], [0.092, 5.066, 3.316], [9.369, 10.005, 0.657], [6.549, 0.489, 1.424], [5.716, 3.598, 6.548], [3.096, 0.269, 10.146], [10.047, 2.244, 1.346]]}}, "structure_relaxed_by_dft": {"cubic_cell_side_angstrom": 10.907, "positions_angstrom": {"In": [[5.96, 6.354, 4.157], [8.977, 9.108, 7.585], [4.606, 9.222, 3.035], [10.819, 2.779, 6.432]], "O": [[6.211, 4.479, 10.271], [4.72, 4.686, 4.718], [1.867, 0.783, 8.602], [8.911, 8.79, 2.415], [9.845, 1.971, 8.144], [9.537, 5.351, 4.596], [10.32, 5.852, 1.486], [3.582, 2.245, 9.855], [1.075, 1.026, 5.707], [4.71, 10.305, 1.128], [0.3, 9.018, 0.992], [9.195, 3.504, 2.731], [5.196, 7.312, 10.15], [7.683, 6.456, 0.406], [2.16, 6.006, 5.896], [6.406, 1.567, 10.604], [2.227, 5.236, 3.413], [9.012, 3.435, 10.826], [0.885, 4.226, 9.486], [10.707, 6.702, 9.475], [5.174, 5.27, 7.543], [5.602, 7.469, 2.155], [3.02, 2.397, 3.776], [10.403, 7.188, 6.783], [0.477, 7.173, 3.817], [0.692, 3.577, 4.645], [3.893, 2.686, 6.332], [9.805, 4.636, 7.398], [2.324, 9.149, 10.14], [0.824, 3.411, 1.785], [5.444, 1.786, 2.511], [4.332, 7.683, 4.542], [8.508, 0.824, 1.671], [2.455, 6.22, 0.616], [0.02, 0.699, 2.875], [1.649, 3.83, 7.086], [7.251, 9.664, 0.453], [4.773, 10.423, 9.263], [2.001, 9.062, 5.89], [6.681, 5.053, 2.523], [4.596, 8.065, 7.496], [7.917, 7.196, 8.01], [2.561, 8.877, 2.66], [2.316, 0.747, 1.082], [6.484, 2.448, 4.904], [2.364, 6.606, 8.55], [7.512, 7.424, 5.048], [6.776, 2.439, 7.949], [9.558, 9.59, 5.411], [9.261, 8.958, 9.874], [6.585, 10.169, 3.374], [7.588, 10.639, 7.634], [10.427, 0.721, 10.878], [4.287, 10.651, 4.867], [10.894, 9.798, 8.082], [9.201, 1.895, 5.38], [7.264, 4.704, 5.763], [4.403, 4.174, 1.403]], "Zn": [[7.425, 3.071, 9.72], [3.678, 6.371, 7.011], [10.835, 0.603, 9.028], [0.279, 8.321, 5.406], [1.17, 2.139, 3.388], [1.344, 10.329, 2.147], [2.46, 7.189, 4.082], [3.612, 1.532, 2.145], [3.522, 7.998, 9.15], [2.256, 8.049, 0.938], [8.248, 1.409, 6.989], [5.908, 0.744, 4.473], [8.798, 6.997, 9.826], [5.474, 3.589, 3.207], [4.962, 3.056, 10.768], [1.474, 10.484, 7.019], [8.23, 3.381, 4.436], [6.271, 0.577, 8.771], [0.734, 5.628, 10.844], [10.48, 7.68, 2.224], [6.03, 6.904, 8.273], [2.55, 4.544, 1.629], [0.459, 8.569, 9.582], [8.466, 4.931, 1.462], [2.251, 2.951, 8.713], [3.958, 9.05, 5.998], [3.054, 1.137, 5.386], [8.062, 9.106, 4.217], [10.27, 0.347, 4.717], [5.535, 9.165, 10.561], [9.981, 3.667, 9.148], [7.373, 7.992, 1.598]], "Zr": [[2.719, 4.126, 5.182], [0.803, 5.774, 7.742], [5.597, 5.818, 0.693], [8.683, 6.072, 6.232], [0.087, 5.069, 3.314], [9.364, 10.0, 0.667], [6.544, 0.487, 1.422], [5.708, 3.592, 6.555], [3.11, 0.257, 10.153], [10.037, 2.246, 1.336]]}}, "run_times": ["melt and quench on the learned potential PET-MAD-S 1.6, 6 runs (97 to 104 atoms): 2,281 to 3,398 s each on 16 vCPUs (AMD EPYC, Intel Xeon).", "r²SCAN response to a field in our DFT code, 4 runs (97 to 104 atoms): 25 to 35 s each on one H100."]}